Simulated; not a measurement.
{"formula": "Na14Mg2Te9", "space_group": "P-3", "property": "point defect", "of": {"defect": "Al on Mg's site"}, "method": {"name": "r²SCAN+rVV10 supercell at one k-point, searched from several starting structures in PBEsol, corrected for its size, and set against HSE06's band edges", "program": "VASP 6.6.1, with our DFT code for the band edges and the permittivity, and pydefect 0.10.1 for the correction"}, "notes": ["Charges from +1 to −1 were calculated, in a supercell of 75 atoms whose images lie 15.1 Å apart. There, at one mean-value k-point, away from Γ, VASP relaxed ten defect structures with PBEsol, and then, with r²SCAN+rVV10, the best at each charge that the defect held. A relaxation stops, often at its first step in the second functional, once it is predicted to gain under 4 meV more in the first or 8 meV in the second, and that gain is counted. One that runs out of steps may have up to 50 meV left. The size correction (after Kumagai and Oba) uses a static permittivity of 6.5 to 6.7 by axis.", "The remaining notes are on the crystal's structure and ground state.", "The gap in r²SCAN+rVV10 is typically 20 to 30% too narrow, by our tests.", "With spin–orbit coupling a gap in r²SCAN+rVV10 is usually too narrow, so it needn't be nearer the real one than the gap without."], "caution": "Some of these results are doubtful; see the notes after them.", "structure": {"cell": {"a": 8.786, "c": 12.303}, "sites": [["Na", "2c", 0, 0, 0.251], ["Na", "6g", 0.0241, 0.3498, 0.0891], ["Na", "6g", 0.0538, 0.682, 0.4078], ["Mg", "2d", "1/3", "2/3", 0.7422], ["Te", "1a", 0, 0, 0], ["Te", "2d", "1/3", "2/3", 0.9715], ["Te", "6g", 0.0465, 0.6938, 0.6629]], "relaxed_in": "r²SCAN+rVV10", "starting_structure": "a calculated one from the Alexandria database"}, "values": {"host_band_gap_eV": 3.03, "stable_charges": [1, 0], "further_charges_may_be_stable": true, "transition_levels": [{"charges": "+1/0", "above_valence_band_eV": null, "below_conduction_band_eV": null}], "formation_energy_with_fermi_level_at_valence_band_top_eV": {"+1": -1.35, "0": null, "-1": 4.49}, "formation_energy_with_fermi_level_in_mid_gap_eV": 0.17, "growth_for_these_energies": {"favours_the_defect": "most", "chemical_potentials_from_elements_at_0_K_eV": {"Al": 0.0, "Mg": -0.98}, "in_equilibrium_with": ["the phases into which the crystal would decompose, in its place", "elemental Al", "solid Na₂Te from the Materials Project", "solid Na₆MgTe₄ (structure by analogy)", "solid Na₃AlTe₃ from the Materials Project"]}, "unpaired_electrons": {"+1": 0, "0": 1}}, "ground_state": {"method": "r²SCAN+rVV10", "program": "our DFT code", "energy_above_hull_meV_per_atom": 7, "magnetic_order": "none"}, "notes_on_the_results": {"notes": ["Aligned by the mean electrostatic potential, HSE06's valence-band top lies 0.27 eV below r²SCAN+rVV10's, and its conduction-band bottom 0.04 eV above r²SCAN+rVV10's, whose gap is 2.72 eV with the supercell's settings. These values leave out spin–orbit coupling, which narrows the ground state's gap by 0.23 eV. Unless it is said below, a deep level stays put while those edges move, so its depth changes by that edge's shift.", "It isn't known whether the defect can turn negative.", "At a charge of +1, it has 4 Te at 2.66 Å, where Mg had 4 Te at 2.82 Å. At a charge of 0 the defect has the localised electron. 34% of its orbital is on one Al, with 55% in all on four Te nearby. The Al's 4 bonds to Te, of 2.66 Å, lengthen by 0.20 Å.", "At a charge of −1 it or the atoms near it can rearrange, but the best such structure that was found misses being stable by 0.46 eV where it comes nearest: it has 4 Te at 3.04 to 3.34 Å and 3 Na at 3.40 to 3.46 Å, where Mg had 4 Te at 2.82 Å.", "These energies put the crystal 7 meV per atom above its competing phases of other formulas, which is within the functional's error, so it is taken as level with them, which narrows the chemical potentials' range or fixes them.", "The following capture's numbers are only for information, and aren't settled, since the energy of one of its two charges isn't. At a charge of 0 the defect can capture a hole from the valence-band top, which frees 2.35 eV. The atoms then move, by 5.2 amu^½ Å in mass-weighted distance, and give 0.76 eV to phonons, so the emission peaks at 1.59 eV. Of that relaxation, 0.15 eV is the correction for the cell's size, mostly for the ions' polarisation beyond it. The motion and its forces are only those within the cell. By the forces that set off that motion, the phonons' mean energy is 16 meV, and so the Huang–Rhys factor is 48. That makes the band 0.26 eV wide at half its height in the cold, and 0.47 eV at 300 K. The two states' parabolas cross 0.83 eV up, which is the classical barrier to capture without light. Any error in HSE06's gap passes into these energies.", "At a charge of 0 the electron is loosely trapped. In our tests such ones came out up to 1.1 eV deeper than in HSE06, so that charge's energy and levels aren't settled.", "These numbers aren't settled, and are only for information. With the Fermi level at the valence-band top, the formation energy came out at 1.00 eV at a charge of 0. A localised carrier's energy is from an orbital of the distorted cell without it, and moves with its band edge from r²SCAN to HSE06. Counted from the valence-band top, the runs put the level (+1/0) at 2.35 eV.", "With the Fermi level less than 1.35 eV above the valence-band top its energy is below zero, so it would form until it had pushed the Fermi level back.", "Only the nearest neighbours are listed, so longer bonds may be left out. HSE06 often makes so wide a gap too narrow, by a few tenths of an eV or, in the widest, by over 2 eV, so levels may lie further from one edge or both than is given, and one just inside the true gap may be missed. The edges' error also passes into the formation energies of charged states, and of those with a shallow or localised carrier.", "The remaining notes are on the crystal's structure and ground state.", "The ground state's band edges weren't searched for again with spin–orbit coupling, so its gap with that may be too wide."], "on_the_method": {"known_error": "Twenty donors' levels were 0.15 eV from measured ones on average, but the seven deeper than 0.1 eV were 0.4 off and the worst 1.4; formation energies were 0.5 eV off for Schottky and Frenkel pairs, nearly all in halides, and a like calculation of neutral oxygen vacancies was 0.8 eV off."}}, "run_times": {"this_property": ["Our DFT code, r²SCAN single point (25 atoms, 18 k-points): 22 s on 4 vCPUs (Intel Xeon).", "Our DFT code, r²SCAN single point (25 atoms, 48 k-points): 14 s on 16 vCPUs (Intel Xeon).", "Our DFT code, r²SCAN single point with band energies, 3 runs (25 atoms): from 15 s (24 k-points, bands at 4 k-points) to 28 s (18 k-points, bands at 37 k-points) on 16 vCPUs (Intel Xeon), summing to 67 s.", "Our DFT code, HSE06 single point with band energies (25 atoms, 18 k-points, bands at 2 k-points): 3.5 min on 32 vCPUs (Intel Xeon).", "Our DFT code, r²SCAN DFPT Γ-point phonons, permittivity and Born charges with their ground state (25 atoms, 18 k-points, further k-points of its own for the field's response): 3.1 min on 16 vCPUs (Intel Xeon).", "pydefect, finite-size charge corrections, 14 runs: 2 to 4 s each on 4 vCPUs, summing to 31 s.", "Its runs, timed or not, include those on the perfect crystal, and any on an element, but not those behind its hull of competing phases."]}}